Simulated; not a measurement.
{"film": "amorphous Ga–Zn oxide (Ga:Zn = 1:1)", "defect": "one or two trapped holes", "series": "Trapped holes in amorphous Ga–Zn oxide (Ga:Zn = 1:1), from site to site", "method": "Plane-wave PAW DFT in our DFT code, at the one k-point (¼, ¼, ¼) and at the film's own fixed lattice. r²SCAN found the structures, with the middle of a smooth cutoff at 330 eV in the searches and then at 540 eV. HSE06, DD-PBE0 and HISS are single points at those structures, at 510 eV. DD-PBE0 has 1/ε∞ = 0.306 of exact exchange, by the film's calculated ε∞, and HISS is a double range-separated hybrid. An even number of electrons was relaxed without spin, and then tested for a lower magnetic state in r²SCAN, but not in the hybrids. \"HSE06, relaxed\" is no single point, but has each structure converged again in HSE06. At each charge DFT relaxed starting structures about the site. Where a first round of those gave a form of the wanted sort, with an even number of electrons, a learned potential proposed more. The lowest form of that sort was taken, which needn't be the lowest in the cell. Where hops were searched, it then settled, step by step, into any lower minimum that it reaches with its charge kept, either over less than 0.2 eV or, if that minimum is no hop away, by a way no higher than its lowest hop. The film wasn't annealed about it. No atom comes or goes, and charge 0 is the perfect film. At +2 two O are bonded, as a peroxide. The first starts lay within about 3.5 Å of the chosen O, and were followed wherever they relaxed to. At +1 one hole is trapped, within 4.2 Å of the chosen O, and may lie on other atoms. A single hole counts as trapped if two atoms have at least 0.45 of its spin in r²SCAN, by Hirshfeld's moments. r²SCAN tends to spread a hole, and to distort the film too little about it. It may find none where a hybrid would, and the hybrids' single points may bind one too weakly. That, or a missed form, would make the correlation energy U too low. So a hole was also relaxed in HSE06 directly, with the metals pushed back from one O near the defect, and the spin set there. It began from r²SCAN's lowest minimum, or from the form with no hole, and r²SCAN's starts may include its result. In \"HSE06, relaxed\", levels and comparisons between sites take the lower of the two forms, unless that hole went over 4.2 Å away. Where it's over 0.1 eV the lower, those comparisons leave out the other methods' values that involve this charge, as a film's means always do. They leave out those values in every method where HSE06's hole didn't stay at the defect, and r²SCAN's lies over 0.2 eV above one that spread or went elsewhere. A formation energy has the Fermi level at the same method's conduction edge and has Kumagai and Oba's correction for a charge's images. A level (q/q′) is the Fermi level at which those charges' lowest forms tie. Unless they say otherwise, levels are counted from the same method's conduction edge in the perfect cell, with its atoms at rest, so a positive one is in the band. The valence edge is that cell's highest filled level, and a level under it means that the holes would rather be in the band. Two charges' forms may lie at different places, and what is calculated from both then includes the energy of that move. The edges are from a 2×2×2 mesh through Γ. Electrons that spread over more than a quarter of the atoms are the band's, and give no value. Atoms' charges and spins, lengths and harmonic wavenumbers are r²SCAN's, the last with all but the defect's own atoms held. A free energy adds the ideal gases, those atoms' modes and an O₂'s spin states, less the chosen O's three modes for each O of the film that those atoms include or replace, and no other change in the film's vibrations or edges. To see whether the glass itself had relaxed, each of r²SCAN's forms was undone and relaxed, which can miss a gain. A form one hop away wasn't, and may include one. It's the end of a hop that was recorded, and others may end lower. In, Ga and Zn count as bonded to O, F or N within 2.65, 2.35 and 2.5 Å, and to Cl within 0.35 more. Two anions are bonded within 2.1 Å, or 2.3 with Cl. A metal's count of O leaves out an added O₂. Its bond to O is broken or made if it passes that length by 0.15 Å on both sides. Coordinates are in Å from the middle of the defect's anions, or from the O that has most of a lone hole, as are a form's distances to the chosen site and to other forms. The film's change leaves out any atom that is added or taken out, with its bonds.", "film's_making": "The film is modelled by 8 cubic, periodic and stoichiometric cells of 162 atoms, with no surface and no hydrogen of their own. A learned potential cooled each from a melt, at 10 K/ps from 1,900 to 700 K, at no pressure. r²SCAN relaxed the cells to zero pressure, though a cube keeps a shear stress of about 1 GPa, and aged them: it put a vacancy (neutral, and +2) or a proton at each O, or a hydride beside each metal atom, relaxed, undid that and relaxed again, and kept any form that was over 0.04 eV lower with no O–O or metal–metal bond. A wider search can still find lower ones. A sputtered or ALD film isn't made so, and its structure may differ.", "known_errors": "At 30 sites of ten such defects in three compositions, r²SCAN's search was repeated with up to twice the starts and other random shakes. Of their 55 forms, 51 kept their energy within 0.05 eV. The other four differed by 0.3 to 0.5 eV (20 to 35% of r²SCAN's mean gap), two each way, so a search can miss a lower form. In cells four times as large, relaxed again in r²SCAN at the lower cutoff and with no new search, 55 formation energies moved by 0.13 eV, and 39 levels by 0.12 (root mean squares; both about 9% of that gap). Those of charged added O, of two holes and of two trapped electrons moved by up to 0.5. One lone hole spread further there. At the same structures, 16 r²SCAN levels differed in VASP by 0.04 eV, and 47 formation energies by 0.08 (root mean squares; 3 and 6% of that gap). From each method's conduction edge, 27 two-electron levels of added O, and of N, F or Cl in an O's place, lay on average 0.60 eV higher in r²SCAN than in the RPA with G₀W₀'s edge, and 0.42 higher in HSE06 (20 and 14% of G₀W₀'s gap). DD-PBE0's and HISS's differed from the RPA's by 2 and 4% of it (root mean squares).", "lab_check": "No energy or level of this defect in an amorphous film was compared with a measurement, so those and their trends with composition are unchecked. We found no sound measured energy of a peroxide of In, Ga or Zn. In crystals, the enthalpies of making Li₂O₂, SrO₂ and BaO₂ from their metals' oxides and O₂ were compared with measured ones, at 298 K and with r²SCAN's harmonic modes. HSE06's were too high by 0.29 eV for each added O (a root mean square; 49% of their size), which misses our bar of 0.2 eV, DD-PBE0's by 49%, HISS's by 41% and r²SCAN's by 27%. HSE06's changes between metals were off by 17% of the measured changes, within our bar of 50%. In crystalline β-Ga₂O₃ a spin resonance is put down to a hole that traps itself on one O, though that is disputed. r²SCAN's search found none there, which is a miss. HSE06's direct relaxation was added after that, and so doesn't count, but traps one, with its level 0.14 eV (3% of the gap) over the valence edge. HSE06's gap of amorphous InGaZnO₄ is 21% under measured ones, and DD-PBE0's and HISS's are 8 to 9% over.", "cell": {"atoms": "Ga36 Zn36 O90", "side_Å": 12.66, "film's_density_g/cm³": 5.17}, "site": "cell 6, site 86, an O that was chosen for having the largest share of its cell's highest filled level in r²SCAN", "that_O_in_the_perfect_film": {"its_metals_(and_how_many_O_each_has)": "Zn at 1.90 Å (4 O), Zn at 1.91 Å (4 O), Zn at 1.93 Å (4 O)", "Bader_charge_e": -1.27, "electron's_potential_energy_over_the_mean_at_O_eV": 0.94, "atoms_within_3.5_Å_of_it_xyz": "O 0.00 0.00 0.00; Zn -0.64 -0.03 -1.79; Zn 0.08 -1.63 1.00; Zn 1.76 0.78 -0.12; Zn 0.21 2.61 0.98; O 1.48 1.64 -1.95; O -1.93 -1.75 1.41; Zn -1.66 0.12 2.50; O 1.82 1.75 1.65; O -1.36 1.99 1.82; O -2.41 -1.13 -1.51; O 0.10 -0.84 2.98; O 0.18 -1.67 -2.60; O 3.21 -0.46 -0.13; Ga -3.21 -1.23 0.12; Zn 1.50 0.47 3.07; O 1.45 -2.98 1.07"}, "cell's_gap_eV": {"r²SCAN": 1.76, "HSE06": 2.97, "DD-PBE0": 4.23, "HISS": 3.91, "HSE06, relaxed": 2.98}, "calculated_static_permittivity_in_the_correction": 10.8, "charges": [{"charge": "+2", "starting_structures": "49, of which 4 shared their charge with a band, or had no bond to hold it", "it_is": "a peroxide ion", "bonds": ["O–O at 1.496 Å"], "its_anions": [{"atom": "O", "its_metals_(and_how_many_O_each_has)": "Zn at 2.04 Å (4 O), Zn at 2.06 Å (4 O), Zn at 2.11 Å (4 O)", "Bader_charge_e": -0.71}, {"atom": "O", "its_metals_(and_how_many_O_each_has)": "Zn at 1.96 Å (4 O), Zn at 2.06 Å (5 O)", "Bader_charge_e": -0.69}], "from_the_chosen_site_Å": 0.78, "film's_change": {"furthest_move": "O by 1.52 Å", "move_over_0.5_Å": "2 O, 1 Ga and 1 Zn", "bonds_broken": "1 Ga–O and 2 Zn–O", "bonds_made": "1 Ga–O and 1 Zn–O"}, "atoms_within_3.5_Å_xyz": "O 0.42 -0.47 -0.41; O -0.42 0.47 0.41; Zn 0.65 2.12 0.52; Zn 0.50 -2.23 0.65; Zn -0.19 -0.37 -2.35; Zn 2.32 0.41 -0.60; Zn -1.24 -0.46 2.04; O -1.50 -2.23 0.95; O 2.30 1.26 1.15; O 0.58 -1.34 2.52; O -3.02 -0.05 0.54; O -1.93 -1.45 -1.96; O 1.82 1.17 -2.38; Ga -2.74 -1.68 -0.36; Zn 1.98 0.01 2.63; O -1.88 2.22 -1.57; Ga -2.93 1.56 -0.29", "its_own_atoms'_wavenumbers_cm⁻¹": [838, 509, 420, 380, 284, 241], "formation_energy_eV": {"r²SCAN": 3.9, "HSE06": 4.43, "DD-PBE0": 5.52, "HISS": 5.31, "HSE06, relaxed": 4.44}, "of_which_the_images'_correction_in_r²SCAN_eV": 0.58}, {"charge": "+1", "starting_structures": "11", "atoms_with_at_least_0.1_of_the_hole's_spin": [{"atom": "O", "its_metals_(and_how_many_O_each_has)": "Zn at 1.92 Å (4 O), Zn at 1.96 Å (4 O), Zn at 1.98 Å (4 O)", "Bader_charge_e": -0.97, "spin": 0.52}, {"atom": "O", "its_metals_(and_how_many_O_each_has)": "Ga at 1.83 Å (4 O), Zn at 1.88 Å (4 O), Zn at 1.99 Å (5 O)", "Bader_charge_e": -1.22, "spin": 0.16, "from_the_first_Å": 2.75}, {"atom": "O", "its_metals_(and_how_many_O_each_has)": "Ga at 1.81 Å (4 O), Zn at 1.96 Å (4 O), Zn at 1.97 Å (4 O)", "Bader_charge_e": -1.25, "spin": 0.11, "from_the_first_Å": 2.87}], "from_the_chosen_site_Å": 0.19, "film's_change": {"furthest_move": "O by 0.47 Å"}, "atoms_within_3.5_Å_xyz": "O 0.00 0.00 0.00; Zn -0.72 0.14 -1.77; Zn 0.00 -1.57 1.17; Zn 1.72 0.97 -0.03; O -1.31 1.83 1.58; O 0.14 -1.50 -2.44; O 1.37 1.79 -1.85; O -2.01 -1.60 1.49; O -2.47 -0.95 -1.43; Zn 0.17 2.85 1.05; O 1.72 1.87 1.71; O 0.03 -0.70 3.06; O 3.13 -0.31 -0.04; Zn -1.79 0.19 2.61; O 1.42 -2.84 1.18; Ga -3.30 -1.10 0.19", "formation_energy_eV": {"r²SCAN": 1.91, "HSE06": 2.51, "DD-PBE0": 3.07, "HISS": 2.96, "HSE06, relaxed": 2.44}, "of_which_the_images'_correction_in_r²SCAN_eV": 0.14, "the_hole_as_it_relaxed_in_HSE06_directly,_with_that_method's_lengths_and_spins": {"atoms_with_at_least_0.1_of_the_hole's_spin": [{"atom": "O", "its_metals_(and_how_many_O_each_has)": "Zn at 1.97 Å (4 O), Zn at 2.01 Å (4 O), Zn at 2.06 Å (4 O)", "spin": 0.78}], "from_the_chosen_site_Å": 0.29, "from_the_other_charges'_forms_Å": {"+2": 1.0}, "film's_change": {"furthest_move": "O by 0.59 Å", "move_over_0.5_Å": "1 O"}, "formation_energy_eV": {"HSE06, relaxed": 2.44}}}], "between_the_charges'_forms_in_r²SCAN_Å": {"+2 and +1": 1.0}, "levels_from_the_conduction_edge_eV": {"(+2/0)": {"r²SCAN": -1.95, "HSE06": -2.22, "DD-PBE0": -2.76, "HISS": -2.66, "HSE06, relaxed": -2.22}, "(+2/+1)": {"r²SCAN": -1.99, "HSE06": -1.93, "DD-PBE0": -2.45, "HISS": -2.35, "HSE06, relaxed": -2.0}, "(+1/0)": {"r²SCAN": -1.91, "HSE06": -2.51, "DD-PBE0": -3.07, "HISS": -2.96, "HSE06, relaxed": -2.44}}, "those_levels_over_the_valence_edge_eV": {"(+2/0)": {"r²SCAN": -0.19, "HSE06": 0.75, "DD-PBE0": 1.47, "HISS": 1.26, "HSE06, relaxed": 0.76}, "(+2/+1)": {"r²SCAN": -0.23, "HSE06": 1.04, "DD-PBE0": 1.79, "HISS": 1.56, "HSE06, relaxed": 0.98}, "(+1/0)": {"r²SCAN": -0.15, "HSE06": 0.46, "DD-PBE0": 1.16, "HISS": 0.95, "HSE06, relaxed": 0.54}}, "correlation_energy_U,_the_second_electron's_level_less_the_first's_eV": {"r²SCAN": 0.08, "HSE06": -0.58, "DD-PBE0": -0.62, "HISS": -0.62, "HSE06, relaxed": -0.44}, "notes": ["In r²SCAN the level (+2/0) is under the valence edge, so that charge's holes would rather be in the band.", "In r²SCAN the level (+2/+1) is under the valence edge, so that charge's holes would rather be in the band.", "In r²SCAN the level (+1/0) is under the valence edge, so that charge's holes would rather be in the band."], "note_on_the_runs": "A run of rough relaxations has up to four, with the time of all and the steps of the longest.", "run_times": ["rough r²SCAN relaxations of a search, in our DFT code, 33 runs (162 atoms): 56 to 3,031 s each on 4 vCPUs (AMD EPYC, Intel Xeon).", "relaxations with a learned potential, and not DFT (162 atoms): 7 s on one shared H100.", "r²SCAN relaxation and single point, in our DFT code, 3 runs (162 atoms): 165 to 550 s each on 8 vCPUs (AMD EPYC, Intel Xeon).", "single points in HSE06, DD-PBE0, HISS, with the search for lower states, in our DFT code, 3 runs (162 atoms): 35 to 88 s each on one H100.", "HSE06 relaxation and single point, in our DFT code, 4 runs (162 atoms): 20 to 45 s each on one H100.", "r²SCAN force constants by finite differences, in our DFT code, 2 runs (162 atoms): 232 to 881 s each on 8 vCPUs (AMD EPYC, Intel Xeon).", "single points in r²SCAN, HSE06, DD-PBE0, HISS, with the search for lower states, in our DFT code (162 atoms): 131 s on one H100.", "single points in HSE06, with the search for lower states, in our DFT code (162 atoms): 38 s on one H100."]}